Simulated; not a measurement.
{"formula": "K2GaB5O10·4H2O", "space_group": "C222_1", "property": "refractive index and optical absorption", "method": {"name": "r²SCAN by independent particles, moved to HSE06's gap, without excitons, local fields, phonons or spin–orbit coupling", "program": "dft", "known_error": "In our tests on 54 crystals with direct gaps over 1.2 eV, it missed the refractive index measured below the gap by 3% on average, while Abbe numbers were about a quarter too high, and absorption near the edge was often only half the measured."}, "notes": ["The onsets share the error of HSE06's gap. In our tests on 19 crystals other than halides to which it gave over 6 eV, HSE06 missed the measured gap, mostly an edge of absorption, by 0.65 eV on average, and was usually too narrow.", "The remaining notes are on the crystal's structure and ground state.", "The gap in r²SCAN is typically 20 to 30% too narrow, by our tests."], "caution": "The crystal's structure or ground state is in some doubt; see the notes after the results.", "structure": {"cell": {"a": 10.055, "b": 9.466, "c": 13.74}, "sites": [["K", "8c", 0.2284, 0.1633, 0.3908], ["Ga", "4b", 0, 0.8777, 0.25], ["H", "8c", -0.012, 0.0621, 0.5363], ["H", "8c", 0.0434, 0.4049, 0.2031], ["H", "8c", 0.055, 0.3721, 0.0417], ["H", "8c", 0.159, 0.2992, 0.1097], ["B", "4a", 0.314, 0, 0], ["B", "8c", 0.0949, 0.3199, 0.6155], ["B", "8c", 0.2261, 0.0265, 0.1696], ["O", "4a", 0.9534, 0, 0], ["O", "4b", 0, 0.3442, 0.25], ["O", "8c", -0.0008, 0.2257, 0.6372], ["O", "8c", 0.0988, 0.3795, 0.5249], ["O", "8c", 0.14, 0.386, 0.0756], ["O", "8c", 0.147, 0.0096, 0.7556], ["O", "8c", 0.1901, 0.3566, 0.6848], ["O", "8c", 0.2307, 0.0414, 0.9177]], "relaxed_in": "r²SCAN", "starting_structure": "a measured one from the Crystallography Open Database"}, "values": {"refractive_index_at_long_wavelengths": 1.5, "electronic_permittivity": 2.24, "refractive_index_at_589_nm": 1.51, "refractive_index_at_589_nm_by_polarisation": {"along a": 1.5, "along b": 1.49, "along c": 1.52}, "birefringence_at_long_wavelengths": 0.03, "birefringence_at_589_nm": 0.031, "abbe_number": 78, "onset_of_direct_absorption_at_1_per_μm_eV": 7.23, "onset_above_band_gap_eV": 0.54, "onset_of_direct_absorption_at_10_per_μm_eV": 8.45, "direct_absorption_at_589_nm_per_μm": 0, "efficiency_of_an_ideal_solar_cell_0.5_μm_thick_by_direct_absorption_percent": 0.0}, "ground_state": {"method": "r²SCAN", "program": "dft", "energy_above_hull_meV_per_atom": 20, "magnetic_order": "none"}, "notes_on_the_results": {"notes": ["Every transition is moved up by 1.16 eV, which makes the least direct gap 6.69 eV, as in HSE06. That is also its band gap.", "The transition across r²SCAN's least direct gap, at Γ, is forbidden or nearly so: its Kane energy 2|p|²/m is under 0.01 eV. The first transition at that point whose mean Kane energy is 1 eV or more lies 2.67 eV higher.", "Direct absorption that is under 1 per μm, but can still matter in a thick piece, begins at the least direct gap of 6.69 eV.", "Some polarisation reaches 1 per μm at 7.15 eV, and at 7.24 eV all of them do, a spread of 0.09 eV. By axis, it is first reached at 7.24 eV along a, 7.24 eV along b and 7.15 eV along c.", "Up to 14 eV, the mean ε₂, smoothed by 0.1 eV, has peaks of 1.8 at 9.9 eV and 1.9 at 12.2 eV.", "The remaining notes are on the crystal's structure and ground state.", "The crystal's relaxation moved far from the starting structure.", "Its cell's b ends 9% shorter than in the measured structure from which it began, which is beyond the usual error."]}, "run_times": {"this_property": ["HSE06 single point with band energies (60 atoms, 8 k-points, bands at 3 k-points): 46 s on 16 vCPUs (AMD EPYC).", "r²SCAN single point with independent-particle optics (60 atoms, 32 k-points, 300 bands, k·p interpolation between the k-points): 63 s on 16 vCPUs (AMD EPYC).", "r²SCAN single point with independent-particle optics (60 atoms, 32 k-points, 1 k-point for the optics, 109 empty bands): 35 s on 16 vCPUs (AMD EPYC).", "Together these used 38 vCPU-minutes."]}}